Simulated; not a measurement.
{"material": "amorphous Nb₀.₆Zr₀.₄O₂.₃ on GaN", "family": "amorphous insulators on GaN and silicon carbide", "design": {"channel": "GaN", "host": "Nb", "guest": "Zr", "share": 0.4, "nitrogen": 0}, "what": "one periodic stack of amorphous Nb₀.₆Zr₀.₄O₂.₃ and GaN(0001), with two interfaces", "formula": "Ga120Nb18Zr12H18N120O78", "method": "Quenched from the melt with the learned potential PET-MAD, and partly relaxed in r²SCAN with the channel's inner planes held. The barriers use this stack's line-up, HSE06 edges for the channel, and dielectric-dependent PBE0 edges for the vibrating glass. The channel is two mirrored halves, whose backs are capped with hydrogen and face each other across a gap.", "check_against_measurements": {"summary": "Barriers for holes were compared with 18 photoemission values from three groups, mostly of simple oxides on GaN. A change of insulator within one group's values was 0.63 eV off, against 1.03 eV for predicting no change, but among the metal oxides alone it was hardly better than predicting no change. Barriers for electrons failed the same check (1.6 eV off, no better than no change), and oxynitrides, the interface's own dipole and the other properties are unchecked.", "properties": {"barrier for holes": {"bar": "missed, with an error in a change of 0.63 eV, where 0.5 was allowed and predicting no change gives 1.03", "least_change_taken_as_resolved": "0.65 eV"}}, "failed": {"barrier for electrons": "an error in a change of 1.63 eV, against a bar of 0.50 and 1.60 for predicting no change"}}, "known_limit": "Against 12 measured cases on GaN and SiC, ten of this method's conduction edges were within about 0.8 eV, as often high as low. MgO's was about 3 eV too low, and that of an oxide of Al and Ti 1.5 eV too high. So a change in the barrier for electrons between insulators was no better than predicting none.", "caveats": ["By our own rule, a cell is partly crystallised if its cations' strongest Bragg peak is over half a perfect crystal's. Glassy ones have 0.15 to 0.4 of it, and some lie between.", "The hybrid's gaps of these glasses can miss those of real films by about 2 eV either way. Silica's is 9.9 eV against a measured 8.9 (Afanas'ev and Stesmans, 2000), and MgO's barriers on GaN are 2.3 eV for holes and 0.1 for electrons, against a measured 1.2 and 2.8 (Supardan and colleagues, 2019)."], "quench_ps": 13.8, "partly_crystallised": false, "strongest_bragg_peak_of_the_cations": 0.239, "barriers_ev": {"electrons": 0.76, "holes": 1.26}, "r2scan_gap_at_one_k_point_ev": 2.411, "largest_force_left_ev_angstrom": 0.093, "structure_from_learned_potential": {"lattice_angstrom": [[9.567, 5.524, 0.0], [-9.567, 5.524, 0.0], [0.0, 0.0, 47.826]], "sites_fractional": [["Ga", 0.9938, 0.495, 0.5855], ["Ga", 0.1662, 0.8335, 0.5867], ["Ga", 0.9995, 0.9987, 0.586], ["Ga", 0.1636, 0.3284, 0.5891], ["Ga", 0.3324, 0.667, 0.588], ["Ga", 0.3329, 0.1651, 0.5867], ["Ga", 0.5008, 0.4996, 0.5871], ["Ga", 0.6669, 0.8331, 0.587], ["Ga", 0.5039, 0.0031, 0.5867], ["Ga", 0.6667, 0.3355, 0.582], ["Ga", 0.8331, 0.6684, 0.586], ["Ga", 0.8358, 0.1658, 0.585], ["N", 0.1632, 0.6641, 0.5744], ["N", 0.3344, 0.9995, 0.5739], ["N", 0.1675, 0.1654, 0.5737], ["N", 0.331, 0.4972, 0.5754], ["N", 0.4993, 0.8331, 0.573], ["N", 0.4964, 0.3321, 0.5722], ["N", 0.6652, 0.6657, 0.5735], ["N", 0.8333, 0.9985, 0.5728], ["N", 0.6699, 0.1678, 0.5722], ["N", 0.833, 0.5042, 0.5717], ["N", 0.0006, 0.8336, 0.5725], ["N", 0.0029, 0.3328, 0.5728], ["Ga", 0.1667, 0.6666, 0.5329], ["Ga", 0.3337, 0.0001, 0.5327], ["Ga", 0.1669, 0.1669, 0.5328], ["Ga", 0.3326, 0.4994, 0.5335], ["Ga", 0.4999, 0.8331, 0.5327], ["Ga", 0.4986, 0.3332, 0.5318], ["Ga", 0.6664, 0.6665, 0.5326], ["Ga", 0.8331, 0.9993, 0.5322], ["Ga", 0.6669, 0.1658, 0.5317], ["Ga", 0.834, 0.5015, 0.5315], ["Ga", 0.0002, 0.8335, 0.5322], ["Ga", 0.001, 0.3332, 0.5323], ["N", 0.0, 0.5, 0.519], ["N", 0.1667, 0.8333, 0.519], ["N", 0.0, 0.0, 0.519], ["N", 0.1667, 0.3333, 0.519], ["N", 0.3333, 0.6667, 0.519], ["N", 0.3333, 0.1667, 0.519], ["N", 0.5, 0.5, 0.519], ["N", 0.6667, 0.8333, 0.519], ["N", 0.5, 0.0, 0.519], ["N", 0.6667, 0.3333, 0.519], ["N", 0.8333, 0.6667, 0.519], ["N", 0.8333, 0.1667, 0.519], ["Ga", 0.0, 0.5, 0.478], ["Ga", 0.1667, 0.8333, 0.478], ["Ga", 0.0, 0.0, 0.478], ["Ga", 0.1667, 0.3333, 0.478], ["Ga", 0.3333, 0.6667, 0.478], ["Ga", 0.3333, 0.1667, 0.478], ["Ga", 0.5, 0.5, 0.478], ["Ga", 0.6667, 0.8333, 0.478], ["Ga", 0.5, 0.0, 0.478], ["Ga", 0.6667, 0.3333, 0.478], ["Ga", 0.8333, 0.6667, 0.478], ["Ga", 0.8333, 0.1667, 0.478], ["N", 0.1667, 0.6667, 0.4647], ["N", 0.3333, 1.0, 0.4647], ["N", 0.1667, 0.1667, 0.4647], ["N", 0.3333, 0.5, 0.4647], ["N", 0.5, 0.8333, 0.4647], ["N", 0.5, 0.3333, 0.4647], ["N", 0.6667, 0.6667, 0.4647], ["N", 0.8333, 1.0, 0.4647], ["N", 0.6667, 0.1667, 0.4647], ["N", 0.8333, 0.5, 0.4647], ["N", 0.0, 0.8333, 0.4647], ["N", 1.0, 0.3333, 0.4647], ["Ga", 0.1667, 0.6667, 0.4237], ["Ga", 0.3333, 1.0, 0.4237], ["Ga", 0.1667, 0.1667, 0.4237], ["Ga", 0.3333, 0.5, 0.4237], ["Ga", 0.5, 0.8333, 0.4237], ["Ga", 0.5, 0.3333, 0.4237], ["Ga", 0.6667, 0.6667, 0.4237], ["Ga", 0.8333, 1.0, 0.4237], ["Ga", 0.6667, 0.1667, 0.4237], ["Ga", 0.8333, 0.5, 0.4237], ["Ga", 0.0, 0.8333, 0.4237], ["Ga", 1.0, 0.3333, 0.4237], ["N", 0.0, 0.5, 0.4104], ["N", 0.1667, 0.8333, 0.4104], ["N", 0.0, 0.0, 0.4104], ["N", 0.1667, 0.3333, 0.4104], ["N", 0.3333, 0.6667, 0.4104], ["N", 0.3333, 0.1667, 0.4104], ["N", 0.5, 0.5, 0.4104], ["N", 0.6667, 0.8333, 0.4104], ["N", 0.5, 0.0, 0.4104], ["N", 0.6667, 0.3333, 0.4104], ["N", 0.8333, 0.6667, 0.4104], ["N", 0.8333, 0.1667, 0.4104], ["Ga", 0.0, 0.5, 0.3694], ["Ga", 0.1667, 0.8333, 0.3694], ["Ga", 0.0, 0.0, 0.3694], ["Ga", 0.1667, 0.3333, 0.3694], ["Ga", 0.3333, 0.6667, 0.3694], ["Ga", 0.3333, 0.1667, 0.3694], ["Ga", 0.5, 0.5, 0.3694], ["Ga", 0.6667, 0.8333, 0.3694], ["Ga", 0.5, 0.0, 0.3694], ["Ga", 0.6667, 0.3333, 0.3694], ["Ga", 0.8333, 0.6667, 0.3694], ["Ga", 0.8333, 0.1667, 0.3694], ["N", 0.1667, 0.6667, 0.3561], ["N", 0.3333, 1.0, 0.3561], ["N", 0.1667, 0.1667, 0.3561], ["N", 0.3333, 0.5, 0.3561], ["N", 0.5, 0.8333, 0.3561], ["N", 0.5, 0.3333, 0.3561], ["N", 0.6667, 0.6667, 0.3561], ["N", 0.8333, 1.0, 0.3561], ["N", 0.6667, 0.1667, 0.3561], ["N", 0.8333, 0.5, 0.3561], ["N", 0.0, 0.8333, 0.3561], ["N", 1.0, 0.3333, 0.3561], ["H", 0.3333, 1.0, 0.3347], ["H", 0.1667, 0.1667, 0.3347], ["H", 0.3333, 0.5, 0.3347], ["H", 0.5, 0.8333, 0.3347], ["H", 0.6667, 0.6667, 0.3347], ["H", 0.6667, 0.1667, 0.3347], ["H", 0.8333, 0.5, 0.3347], ["H", 0.0, 0.8333, 0.3347], ["H", 1.0, 0.3333, 0.3347], ["Ga", 0.0028, 0.5026, 0.9989], ["Ga", 0.1651, 0.8344, 0.9966], ["Ga", 0.0058, 0.0061, 0.9984], ["Ga", 0.1671, 0.3359, 0.0012], ["Ga", 0.3388, 0.6679, 0.0], ["Ga", 0.3372, 0.1704, 0.0029], ["Ga", 0.4992, 0.4997, 0.0007], ["Ga", 0.669, 0.8357, 0.0006], ["Ga", 0.4994, 0.0026, 0.0004], ["Ga", 0.6692, 0.3384, 0.0012], ["Ga", 0.837, 0.6705, 0.9992], ["Ga", 0.8371, 0.172, 0.001], ["N", 0.1714, 0.6706, 0.0117], ["N", 0.3314, 0.9989, 0.0127], ["N", 0.1683, 0.1691, 0.0143], ["N", 0.3345, 0.5004, 0.0141], ["N", 0.502, 0.8365, 0.0137], ["N", 0.5029, 0.3369, 0.0148], ["N", 0.668, 0.6681, 0.0128], ["N", 0.8382, 0.0034, 0.013], ["N", 0.6674, 0.1704, 0.0136], ["N", 0.8384, 0.5055, 0.0133], ["N", 0.0008, 0.837, 0.0124], ["N", 0.0017, 0.3369, 0.0138], ["Ga", 0.1674, 0.6676, 0.0532], ["Ga", 0.3324, 0.9986, 0.0539], ["Ga", 0.166, 0.1665, 0.0546], ["Ga", 0.3335, 0.5, 0.0546], ["Ga", 0.5002, 0.8336, 0.0543], ["Ga", 0.5006, 0.3342, 0.055], ["Ga", 0.6673, 0.6669, 0.054], ["Ga", 0.8348, 0.0005, 0.0539], ["Ga", 0.6667, 0.1671, 0.0543], ["Ga", 0.8347, 0.5013, 0.054], ["Ga", 0.0005, 0.8342, 0.0534], ["Ga", 0.0003, 0.3341, 0.0544], ["N", 0.0, 0.5, 0.0677], ["N", 0.1667, 0.8333, 0.0677], ["N", 0.0, 0.0, 0.0677], ["N", 0.1667, 0.3333, 0.0677], ["N", 0.3333, 0.6667, 0.0677], ["N", 0.3333, 0.1667, 0.0677], ["N", 0.5, 0.5, 0.0677], ["N", 0.6667, 0.8333, 0.0677], ["N", 0.5, 0.0, 0.0677], ["N", 0.6667, 0.3333, 0.0677], ["N", 0.8333, 0.6667, 0.0677], ["N", 0.8333, 0.1667, 0.0677], ["Ga", 0.0, 0.5, 0.1086], ["Ga", 0.1667, 0.8333, 0.1086], ["Ga", 0.0, 0.0, 0.1086], ["Ga", 0.1667, 0.3333, 0.1086], ["Ga", 0.3333, 0.6667, 0.1086], ["Ga", 0.3333, 0.1667, 0.1086], ["Ga", 0.5, 0.5, 0.1086], ["Ga", 0.6667, 0.8333, 0.1086], ["Ga", 0.5, 0.0, 0.1086], ["Ga", 0.6667, 0.3333, 0.1086], ["Ga", 0.8333, 0.6667, 0.1086], ["Ga", 0.8333, 0.1667, 0.1086], ["N", 0.1667, 0.6667, 0.122], ["N", 0.3333, 1.0, 0.122], ["N", 0.1667, 0.1667, 0.122], ["N", 0.3333, 0.5, 0.122], ["N", 0.5, 0.8333, 0.122], ["N", 0.5, 0.3333, 0.122], ["N", 0.6667, 0.6667, 0.122], ["N", 0.8333, 1.0, 0.122], ["N", 0.6667, 0.1667, 0.122], ["N", 0.8333, 0.5, 0.122], ["N", 0.0, 0.8333, 0.122], ["N", 1.0, 0.3333, 0.122], ["Ga", 0.1667, 0.6667, 0.1629], ["Ga", 0.3333, 1.0, 0.1629], ["Ga", 0.1667, 0.1667, 0.1629], ["Ga", 0.3333, 0.5, 0.1629], ["Ga", 0.5, 0.8333, 0.1629], ["Ga", 0.5, 0.3333, 0.1629], ["Ga", 0.6667, 0.6667, 0.1629], ["Ga", 0.8333, 1.0, 0.1629], ["Ga", 0.6667, 0.1667, 0.1629], ["Ga", 0.8333, 0.5, 0.1629], ["Ga", 0.0, 0.8333, 0.1629], ["Ga", 1.0, 0.3333, 0.1629], ["N", 0.0, 0.5, 0.1763], ["N", 0.1667, 0.8333, 0.1763], ["N", 0.0, 0.0, 0.1763], ["N", 0.1667, 0.3333, 0.1763], ["N", 0.3333, 0.6667, 0.1763], ["N", 0.3333, 0.1667, 0.1763], ["N", 0.5, 0.5, 0.1763], ["N", 0.6667, 0.8333, 0.1763], ["N", 0.5, 0.0, 0.1763], ["N", 0.6667, 0.3333, 0.1763], ["N", 0.8333, 0.6667, 0.1763], ["N", 0.8333, 0.1667, 0.1763], ["Ga", 0.0, 0.5, 0.2172], ["Ga", 0.1667, 0.8333, 0.2172], ["Ga", 0.0, 0.0, 0.2172], ["Ga", 0.1667, 0.3333, 0.2172], ["Ga", 0.3333, 0.6667, 0.2172], ["Ga", 0.3333, 0.1667, 0.2172], ["Ga", 0.5, 0.5, 0.2172], ["Ga", 0.6667, 0.8333, 0.2172], ["Ga", 0.5, 0.0, 0.2172], ["Ga", 0.6667, 0.3333, 0.2172], ["Ga", 0.8333, 0.6667, 0.2172], ["Ga", 0.8333, 0.1667, 0.2172], ["N", 0.1667, 0.6667, 0.2306], ["N", 0.3333, 1.0, 0.2306], ["N", 0.1667, 0.1667, 0.2306], ["N", 0.3333, 0.5, 0.2306], ["N", 0.5, 0.8333, 0.2306], ["N", 0.5, 0.3333, 0.2306], ["N", 0.6667, 0.6667, 0.2306], ["N", 0.8333, 1.0, 0.2306], ["N", 0.6667, 0.1667, 0.2306], ["N", 0.8333, 0.5, 0.2306], ["N", 0.0, 0.8333, 0.2306], ["N", 1.0, 0.3333, 0.2306], ["H", 0.3333, 1.0, 0.2519], ["H", 0.1667, 0.1667, 0.2519], ["H", 0.3333, 0.5, 0.2519], ["H", 0.5, 0.8333, 0.2519], ["H", 0.6667, 0.6667, 0.2519], ["H", 0.6667, 0.1667, 0.2519], ["H", 0.8333, 0.5, 0.2519], ["H", 0.0, 0.8333, 0.2519], ["H", 1.0, 0.3333, 0.2519], ["O", 0.6848, 0.002, 0.9086], ["O", 0.9228, 0.3129, 0.9044], ["O", 0.8035, 0.9567, 0.7163], ["Zr", 0.509, 0.8462, 0.6427], ["O", 0.6688, 0.4157, 0.9085], ["O", 0.8356, 0.0162, 0.8678], ["O", 0.8568, 0.7524, 0.7218], ["O", 0.8209, 0.1639, 0.9624], ["O", 0.1492, 0.8501, 0.6252], ["O", 0.0628, 0.5207, 0.7178], ["O", 0.3225, 0.3717, 0.9161], ["Nb", 0.5993, 0.3255, 0.7068], ["O", 0.5394, 0.2819, 0.7438], ["O", 0.1214, 0.8784, 0.7197], ["Zr", 0.2865, 0.0161, 0.8843], ["O", 0.7677, 0.315, 0.784], ["Nb", 0.4717, 0.8795, 0.8119], ["Nb", 0.2151, 0.203, 0.9435], ["O", 0.1289, 0.2834, 0.6265], ["O", 0.5614, 0.7912, 0.802], ["O", 0.5187, 0.4762, 0.6256], ["O", 0.6448, 0.9907, 0.7477], ["Nb", 0.683, 0.0225, 0.7054], ["O", 0.1153, 0.5996, 0.8752], ["Zr", 0.9777, 0.6547, 0.7175], ["Zr", 0.9951, 0.6787, 0.8657], ["O", 0.0046, 0.9773, 0.6757], ["O", 0.3379, 0.8761, 0.8933], ["O", 0.9166, 0.2838, 0.8428], ["Zr", 0.6371, 0.1759, 0.7582], ["O", 0.5115, 0.0065, 0.9616], ["O", 0.333, 0.5414, 0.8661], ["Nb", 0.9735, 0.3407, 0.7038], ["O", 0.9077, 0.4034, 0.6733], ["O", 0.5973, 0.6164, 0.9164], ["Zr", 0.0205, 0.846, 0.929], ["O", 0.6303, 0.2718, 0.6674], ["O", 0.9949, 0.716, 0.6758], ["Zr", 0.3258, 0.3584, 0.8681], ["O", 0.0752, 0.8652, 0.8832], ["Nb", 0.8287, 0.0037, 0.7612], ["O", 0.5408, 0.0679, 0.7934], ["Zr", 0.9929, 0.1441, 0.651], ["O", 0.301, 0.801, 0.7881], ["O", 0.8059, 0.1407, 0.6755], ["O", 0.4136, 0.2294, 0.8806], ["Nb", 0.5029, 0.3244, 0.6446], ["O", 0.046, 0.7264, 0.823], ["O", 0.5266, 0.0127, 0.6247], ["O", 0.1922, 0.0563, 0.9169], ["O", 0.2615, 0.261, 0.8282], ["O", 0.0007, 0.4913, 0.9612], ["Nb", 0.3177, 0.6945, 0.8803], ["O", 0.1751, 0.9825, 0.7852], ["O", 0.8528, 0.2247, 0.7318], ["Zr", 0.7391, 0.2073, 0.8188], ["O", 0.8525, 0.6926, 0.6246], ["O", 0.6742, 0.86, 0.9621], ["O", 0.471, 0.3538, 0.6835], ["O", 0.9248, 0.4361, 0.6211], ["Nb", 0.6741, 0.5177, 0.9411], ["Nb", 0.7947, 0.2957, 0.6434], ["Nb", 0.9906, 0.9331, 0.7159], ["O", 0.9861, 0.9923, 0.8266], ["O", 0.0132, 0.0551, 0.7472], ["O", 0.8559, 0.8554, 0.9145], ["O", 0.697, 0.7626, 0.8541], ["O", 0.0196, 0.6784, 0.7605], ["O", 0.8403, 0.1648, 0.6246], ["O", 0.803, 0.5317, 0.8592], ["Nb", 0.1711, 0.0737, 0.8195], ["O", 0.3492, 0.2014, 0.9643], ["Nb", 0.1284, 0.7912, 0.7886], ["O", 0.989, 0.9896, 0.6248], ["Nb", 0.6229, 0.3839, 0.8693], ["O", 0.3553, 0.1822, 0.6263], ["O", 0.2339, 0.5652, 0.9171], ["Nb", 0.9382, 0.2067, 0.8752], ["O", 0.6319, 0.2494, 0.8472], ["O", 0.047, 0.0346, 0.9597], ["O", 0.5074, 0.5006, 0.9612], ["O", 0.2598, 0.0074, 0.8419], ["Nb", 0.6691, 0.011, 0.9466], ["Nb", 0.4083, 0.5709, 0.9318], ["O", 0.3442, 0.6918, 0.6257], ["O", 0.8319, 0.1038, 0.793], ["Zr", 0.7656, 0.9064, 0.8255], ["O", 0.1146, 0.2335, 0.8769], ["O", 0.7725, 0.4759, 0.7119], ["O", 0.6451, 0.0011, 0.8342], ["O", 0.6661, 0.3798, 0.964], ["O", 0.9592, 0.64, 0.9121], ["O", 0.6042, 0.1477, 0.7127], ["O", 0.8015, 0.8584, 0.7824], ["O", 0.1339, 0.828, 0.9591], ["O", 0.3716, 0.7873, 0.8444], ["O", 0.6565, 0.327, 0.6206], ["Zr", 0.0289, 0.5054, 0.922], ["Zr", 0.6973, 0.8263, 0.8933], ["O", 0.528, 0.462, 0.8538], ["O", 0.6585, 0.8328, 0.625], ["O", 0.384, 0.652, 0.9632], ["O", 0.0776, 0.27, 0.6874], ["O", 0.1728, 0.3276, 0.9626], ["Nb", 0.9975, 0.8241, 0.6458], ["O", 0.5433, 0.8796, 0.6853], ["O", 0.4767, 0.7379, 0.9056], ["O", 0.8275, 0.6729, 0.9591]]}, "structure_after_r2scan": {"lattice_angstrom": [[9.567, 5.524, 0.0], [-9.567, 5.524, 0.0], [0.0, 0.0, 47.826]], "sites_fractional": [["Ga", 0.9942, 0.4953, 0.5865], ["Ga", 0.1656, 0.8333, 0.587], ["Ga", 0.9994, 0.9984, 0.5862], ["Ga", 0.1634, 0.3279, 0.5887], ["Ga", 0.3322, 0.6658, 0.5882], ["Ga", 0.3329, 0.1644, 0.5866], ["Ga", 0.5008, 0.4988, 0.5873], ["Ga", 0.6664, 0.8331, 0.5873], ["Ga", 0.5015, 0.0008, 0.5867], ["Ga", 0.6669, 0.3343, 0.5829], ["Ga", 0.8326, 0.668, 0.5861], ["Ga", 0.8346, 0.1659, 0.586], ["N", 0.1631, 0.664, 0.5748], ["N", 0.333, 0.9986, 0.5737], ["N", 0.1674, 0.1646, 0.5736], ["N", 0.3313, 0.4965, 0.5753], ["N", 0.4988, 0.832, 0.573], ["N", 0.4974, 0.3317, 0.5725], ["N", 0.6649, 0.6657, 0.5737], ["N", 0.8334, 0.9995, 0.5733], ["N", 0.6689, 0.1667, 0.5726], ["N", 0.8332, 0.5032, 0.5723], ["N", 0.0, 0.8332, 0.5727], ["N", 0.0013, 0.3327, 0.5732], ["Ga", 0.1665, 0.6665, 0.5331], ["Ga", 0.3334, 0.9999, 0.5327], ["Ga", 0.1669, 0.1667, 0.5327], ["Ga", 0.3328, 0.4994, 0.5335], ["Ga", 0.4998, 0.833, 0.5327], ["Ga", 0.4989, 0.3332, 0.532], ["Ga", 0.6663, 0.6667, 0.5327], ["Ga", 0.8331, 0.9997, 0.5325], ["Ga", 0.6669, 0.1657, 0.532], ["Ga", 0.8341, 0.5014, 0.5318], ["Ga", 0.0002, 0.8335, 0.5323], ["Ga", 0.0006, 0.3333, 0.5325], ["N", 0.0, 0.5, 0.519], ["N", 0.1667, 0.8333, 0.519], ["N", 0.0, 0.0, 0.519], ["N", 0.1667, 0.3333, 0.519], ["N", 0.3333, 0.6667, 0.519], ["N", 0.3333, 0.1667, 0.519], ["N", 0.5, 0.5, 0.519], ["N", 0.6667, 0.8333, 0.519], ["N", 0.5, 0.0, 0.519], ["N", 0.6667, 0.3333, 0.519], ["N", 0.8333, 0.6667, 0.519], ["N", 0.8333, 0.1667, 0.519], ["Ga", 0.0, 0.5, 0.478], ["Ga", 0.1667, 0.8333, 0.478], ["Ga", 0.0, 0.0, 0.478], ["Ga", 0.1667, 0.3333, 0.478], ["Ga", 0.3333, 0.6667, 0.478], ["Ga", 0.3333, 0.1667, 0.478], ["Ga", 0.5, 0.5, 0.478], ["Ga", 0.6667, 0.8333, 0.478], ["Ga", 0.5, 0.0, 0.478], ["Ga", 0.6667, 0.3333, 0.478], ["Ga", 0.8333, 0.6667, 0.478], ["Ga", 0.8333, 0.1667, 0.478], ["N", 0.1667, 0.6667, 0.4647], ["N", 0.3333, 1.0, 0.4647], ["N", 0.1667, 0.1667, 0.4647], ["N", 0.3333, 0.5, 0.4647], ["N", 0.5, 0.8333, 0.4647], ["N", 0.5, 0.3333, 0.4647], ["N", 0.6667, 0.6667, 0.4647], ["N", 0.8333, 1.0, 0.4647], ["N", 0.6667, 0.1667, 0.4647], ["N", 0.8333, 0.5, 0.4647], ["N", 0.0, 0.8333, 0.4647], ["N", 1.0, 0.3333, 0.4647], ["Ga", 0.1667, 0.6667, 0.4237], ["Ga", 0.3333, 1.0, 0.4237], ["Ga", 0.1667, 0.1667, 0.4237], ["Ga", 0.3333, 0.5, 0.4237], ["Ga", 0.5, 0.8333, 0.4237], ["Ga", 0.5, 0.3333, 0.4237], ["Ga", 0.6667, 0.6667, 0.4237], ["Ga", 0.8333, 1.0, 0.4237], ["Ga", 0.6667, 0.1667, 0.4237], ["Ga", 0.8333, 0.5, 0.4237], ["Ga", 0.0, 0.8333, 0.4237], ["Ga", 1.0, 0.3333, 0.4237], ["N", 0.0, 0.5, 0.4104], ["N", 0.1667, 0.8333, 0.4104], ["N", 0.0, 0.0, 0.4104], ["N", 0.1667, 0.3333, 0.4104], ["N", 0.3333, 0.6667, 0.4104], ["N", 0.3333, 0.1667, 0.4104], ["N", 0.5, 0.5, 0.4104], ["N", 0.6667, 0.8333, 0.4104], ["N", 0.5, 0.0, 0.4104], ["N", 0.6667, 0.3333, 0.4104], ["N", 0.8333, 0.6667, 0.4104], ["N", 0.8333, 0.1667, 0.4104], ["Ga", 0.0, 0.5, 0.3694], ["Ga", 0.1667, 0.8333, 0.3694], ["Ga", 0.0, 0.0, 0.3694], ["Ga", 0.1667, 0.3333, 0.3694], ["Ga", 0.3333, 0.6667, 0.3694], ["Ga", 0.3333, 0.1667, 0.3694], ["Ga", 0.5, 0.5, 0.3694], ["Ga", 0.6667, 0.8333, 0.3694], ["Ga", 0.5, 0.0, 0.3694], ["Ga", 0.6667, 0.3333, 0.3694], ["Ga", 0.8333, 0.6667, 0.3694], ["Ga", 0.8333, 0.1667, 0.3694], ["N", 0.1667, 0.6667, 0.3561], ["N", 0.3333, 1.0, 0.3561], ["N", 0.1667, 0.1667, 0.3561], ["N", 0.3333, 0.5, 0.3561], ["N", 0.5, 0.8333, 0.3561], ["N", 0.5, 0.3333, 0.3561], ["N", 0.6667, 0.6667, 0.3561], ["N", 0.8333, 1.0, 0.3561], ["N", 0.6667, 0.1667, 0.3561], ["N", 0.8333, 0.5, 0.3561], ["N", 0.0, 0.8333, 0.3561], ["N", 1.0, 0.3333, 0.3561], ["H", 0.3333, 1.0, 0.3347], ["H", 0.1667, 0.1667, 0.3347], ["H", 0.3333, 0.5, 0.3347], ["H", 0.5, 0.8333, 0.3347], ["H", 0.6667, 0.6667, 0.3347], ["H", 0.6667, 0.1667, 0.3347], ["H", 0.8333, 0.5, 0.3347], ["H", 0.0, 0.8333, 0.3347], ["H", 1.0, 0.3333, 0.3347], ["Ga", 0.001, 0.5006, 0.9998], ["Ga", 0.1615, 0.8299, 0.9967], ["Ga", 0.0022, 0.0022, 0.9995], ["Ga", 0.1652, 0.3323, 0.0013], ["Ga", 0.3371, 0.6643, 0.9992], ["Ga", 0.3348, 0.1677, 0.0023], ["Ga", 0.4982, 0.4974, 0.9992], ["Ga", 0.6668, 0.834, 0.0004], ["Ga", 0.4993, 0.0017, 0.9999], ["Ga", 0.6692, 0.3385, 0.0007], ["Ga", 0.8328, 0.669, 0.9993], ["Ga", 0.8357, 0.1698, 0.002], ["N", 0.1711, 0.6684, 0.0118], ["N", 0.3303, 0.9966, 0.0122], ["N", 0.167, 0.1663, 0.0144], ["N", 0.3336, 0.4979, 0.0136], ["N", 0.4997, 0.8345, 0.0131], ["N", 0.5012, 0.3346, 0.014], ["N", 0.6639, 0.666, 0.0128], ["N", 0.8351, 0.0006, 0.0134], ["N", 0.6665, 0.1699, 0.0134], ["N", 0.8367, 0.505, 0.0135], ["N", 0.999, 0.8342, 0.0129], ["N", 0.001, 0.3348, 0.0142], ["Ga", 0.1677, 0.6675, 0.0532], ["Ga", 0.3322, 0.9984, 0.0537], ["Ga", 0.1661, 0.1663, 0.0547], ["Ga", 0.3337, 0.4999, 0.0542], ["Ga", 0.4997, 0.8333, 0.054], ["Ga", 0.5004, 0.3341, 0.0545], ["Ga", 0.6664, 0.6664, 0.0539], ["Ga", 0.8341, 0.9997, 0.0542], ["Ga", 0.6663, 0.1672, 0.0543], ["Ga", 0.8342, 0.5013, 0.0541], ["Ga", 0.0, 0.8335, 0.0536], ["Ga", 0.0004, 0.334, 0.0547], ["N", 0.0, 0.5, 0.0677], ["N", 0.1667, 0.8333, 0.0677], ["N", 0.0, 0.0, 0.0677], ["N", 0.1667, 0.3333, 0.0677], ["N", 0.3333, 0.6667, 0.0677], ["N", 0.3333, 0.1667, 0.0677], ["N", 0.5, 0.5, 0.0677], ["N", 0.6667, 0.8333, 0.0677], ["N", 0.5, 0.0, 0.0677], ["N", 0.6667, 0.3333, 0.0677], ["N", 0.8333, 0.6667, 0.0677], ["N", 0.8333, 0.1667, 0.0677], ["Ga", 0.0, 0.5, 0.1086], ["Ga", 0.1667, 0.8333, 0.1086], ["Ga", 0.0, 0.0, 0.1086], ["Ga", 0.1667, 0.3333, 0.1086], ["Ga", 0.3333, 0.6667, 0.1086], ["Ga", 0.3333, 0.1667, 0.1086], ["Ga", 0.5, 0.5, 0.1086], ["Ga", 0.6667, 0.8333, 0.1086], ["Ga", 0.5, 0.0, 0.1086], ["Ga", 0.6667, 0.3333, 0.1086], ["Ga", 0.8333, 0.6667, 0.1086], ["Ga", 0.8333, 0.1667, 0.1086], ["N", 0.1667, 0.6667, 0.122], ["N", 0.3333, 1.0, 0.122], ["N", 0.1667, 0.1667, 0.122], ["N", 0.3333, 0.5, 0.122], ["N", 0.5, 0.8333, 0.122], ["N", 0.5, 0.3333, 0.122], ["N", 0.6667, 0.6667, 0.122], ["N", 0.8333, 1.0, 0.122], ["N", 0.6667, 0.1667, 0.122], ["N", 0.8333, 0.5, 0.122], ["N", 0.0, 0.8333, 0.122], ["N", 1.0, 0.3333, 0.122], ["Ga", 0.1667, 0.6667, 0.1629], ["Ga", 0.3333, 1.0, 0.1629], ["Ga", 0.1667, 0.1667, 0.1629], ["Ga", 0.3333, 0.5, 0.1629], ["Ga", 0.5, 0.8333, 0.1629], ["Ga", 0.5, 0.3333, 0.1629], ["Ga", 0.6667, 0.6667, 0.1629], ["Ga", 0.8333, 1.0, 0.1629], ["Ga", 0.6667, 0.1667, 0.1629], ["Ga", 0.8333, 0.5, 0.1629], ["Ga", 0.0, 0.8333, 0.1629], ["Ga", 1.0, 0.3333, 0.1629], ["N", 0.0, 0.5, 0.1763], ["N", 0.1667, 0.8333, 0.1763], ["N", 0.0, 0.0, 0.1763], ["N", 0.1667, 0.3333, 0.1763], ["N", 0.3333, 0.6667, 0.1763], ["N", 0.3333, 0.1667, 0.1763], ["N", 0.5, 0.5, 0.1763], ["N", 0.6667, 0.8333, 0.1763], ["N", 0.5, 0.0, 0.1763], ["N", 0.6667, 0.3333, 0.1763], ["N", 0.8333, 0.6667, 0.1763], ["N", 0.8333, 0.1667, 0.1763], ["Ga", 0.0, 0.5, 0.2172], ["Ga", 0.1667, 0.8333, 0.2172], ["Ga", 0.0, 0.0, 0.2172], ["Ga", 0.1667, 0.3333, 0.2172], ["Ga", 0.3333, 0.6667, 0.2172], ["Ga", 0.3333, 0.1667, 0.2172], ["Ga", 0.5, 0.5, 0.2172], ["Ga", 0.6667, 0.8333, 0.2172], ["Ga", 0.5, 0.0, 0.2172], ["Ga", 0.6667, 0.3333, 0.2172], ["Ga", 0.8333, 0.6667, 0.2172], ["Ga", 0.8333, 0.1667, 0.2172], ["N", 0.1667, 0.6667, 0.2306], ["N", 0.3333, 1.0, 0.2306], ["N", 0.1667, 0.1667, 0.2306], ["N", 0.3333, 0.5, 0.2306], ["N", 0.5, 0.8333, 0.2306], ["N", 0.5, 0.3333, 0.2306], ["N", 0.6667, 0.6667, 0.2306], ["N", 0.8333, 1.0, 0.2306], ["N", 0.6667, 0.1667, 0.2306], ["N", 0.8333, 0.5, 0.2306], ["N", 0.0, 0.8333, 0.2306], ["N", 1.0, 0.3333, 0.2306], ["H", 0.3333, 1.0, 0.2519], ["H", 0.1667, 0.1667, 0.2519], ["H", 0.3333, 0.5, 0.2519], ["H", 0.5, 0.8333, 0.2519], ["H", 0.6667, 0.6667, 0.2519], ["H", 0.6667, 0.1667, 0.2519], ["H", 0.8333, 0.5, 0.2519], ["H", 0.0, 0.8333, 0.2519], ["H", 1.0, 0.3333, 0.2519], ["O", 0.6974, 0.0061, 0.9062], ["O", 0.8789, 0.2839, 0.9088], ["O", 0.7878, 0.9373, 0.7178], ["Zr", 0.5049, 0.8426, 0.6432], ["O", 0.6063, 0.3629, 0.9087], ["O", 0.8007, 0.9751, 0.8634], ["O", 0.8402, 0.7332, 0.7199], ["O", 0.8254, 0.1607, 0.9633], ["O", 0.1466, 0.8474, 0.6256], ["O", 0.0591, 0.5115, 0.7196], ["O", 0.3049, 0.352, 0.9156], ["Nb", 0.5833, 0.3113, 0.7078], ["O", 0.4863, 0.2452, 0.7418], ["O", 0.1051, 0.8556, 0.7216], ["Zr", 0.2481, 0.9731, 0.8864], ["O", 0.7022, 0.2522, 0.7845], ["Nb", 0.4204, 0.8157, 0.8129], ["Nb", 0.1991, 0.1849, 0.9428], ["O", 0.1279, 0.2816, 0.6259], ["O", 0.5156, 0.729, 0.8049], ["O", 0.5187, 0.474, 0.6257], ["O", 0.6373, 0.9892, 0.7487], ["Nb", 0.6925, 0.0277, 0.7066], ["O", 0.0689, 0.575, 0.8804], ["Zr", 0.9609, 0.632, 0.7157], ["Zr", 0.9477, 0.6421, 0.8647], ["O", 0.9986, 0.9704, 0.6768], ["O", 0.3123, 0.8412, 0.8945], ["O", 0.8457, 0.2347, 0.849], ["Zr", 0.5596, 0.125, 0.7601], ["O", 0.5212, 0.0135, 0.961], ["O", 0.2752, 0.497, 0.8656], ["Nb", 0.9802, 0.3327, 0.7043], ["O", 0.8997, 0.4068, 0.6771], ["O", 0.5922, 0.6017, 0.9165], ["Zr", 0.9868, 0.8256, 0.9332], ["O", 0.6274, 0.2675, 0.6686], ["O", 0.9879, 0.7099, 0.6755], ["Zr", 0.2699, 0.3145, 0.8686], ["O", 0.0398, 0.8105, 0.8896], ["Nb", 0.8131, 0.992, 0.7629], ["O", 0.4794, 0.0031, 0.7947], ["Zr", 0.9958, 0.1441, 0.651], ["O", 0.2529, 0.734, 0.7877], ["O", 0.82, 0.1499, 0.677], ["O", 0.3613, 0.185, 0.8794], ["Nb", 0.5028, 0.3213, 0.6445], ["O", 0.001, 0.6724, 0.8233], ["O", 0.5133, 0.0025, 0.6247], ["O", 0.1598, 0.0299, 0.9174], ["O", 0.1995, 0.2029, 0.8307], ["O", 0.9948, 0.4806, 0.9624], ["Nb", 0.2777, 0.6537, 0.883], ["O", 0.1499, 0.9333, 0.7867], ["O", 0.879, 0.2048, 0.7315], ["Zr", 0.6837, 0.1493, 0.8206], ["O", 0.8492, 0.6925, 0.6247], ["O", 0.6696, 0.8637, 0.9617], ["O", 0.4619, 0.3426, 0.6829], ["O", 0.935, 0.4461, 0.6233], ["Nb", 0.6845, 0.5066, 0.937], ["Nb", 0.8024, 0.3059, 0.6453], ["Nb", 0.9761, 0.9128, 0.7168], ["O", 0.9397, 0.9184, 0.825], ["O", 0.9935, 0.0241, 0.7501], ["O", 0.8375, 0.85, 0.9141], ["O", 0.678, 0.7186, 0.8544], ["O", 0.9767, 0.6417, 0.76], ["O", 0.8392, 0.1697, 0.6258], ["O", 0.7577, 0.486, 0.8621], ["Nb", 0.1255, 0.0185, 0.8201], ["O", 0.3331, 0.1811, 0.9633], ["Nb", 0.0881, 0.7385, 0.7888], ["O", 0.9896, 0.9885, 0.6251], ["Nb", 0.5699, 0.3401, 0.8693], ["O", 0.3567, 0.1785, 0.626], ["O", 0.2084, 0.5387, 0.9183], ["Nb", 0.8748, 0.1558, 0.8803], ["O", 0.5756, 0.2061, 0.8456], ["O", 0.0295, 0.0192, 0.9606], ["O", 0.5019, 0.4882, 0.9601], ["O", 0.2023, 0.9493, 0.8448], ["Nb", 0.6768, 0.0173, 0.9456], ["Nb", 0.4003, 0.5486, 0.9324], ["O", 0.344, 0.6844, 0.626], ["O", 0.8086, 0.0706, 0.7978], ["Zr", 0.7231, 0.8561, 0.8246], ["O", 0.0595, 0.2018, 0.8824], ["O", 0.7506, 0.4622, 0.7157], ["O", 0.5934, 0.9445, 0.8347], ["O", 0.677, 0.3819, 0.9632], ["O", 0.8758, 0.581, 0.9179], ["O", 0.615, 0.1524, 0.716], ["O", 0.7572, 0.8288, 0.7799], ["O", 0.12, 0.8131, 0.9596], ["O", 0.3158, 0.7387, 0.8449], ["O", 0.6627, 0.3297, 0.6216], ["Zr", 0.9955, 0.4761, 0.923], ["Zr", 0.6773, 0.8013, 0.8917], ["O", 0.4763, 0.4244, 0.856], ["O", 0.6593, 0.8384, 0.6253], ["O", 0.377, 0.6411, 0.962], ["O", 0.0911, 0.2774, 0.6854], ["O", 0.1663, 0.3127, 0.963], ["Nb", 0.9947, 0.8222, 0.6459], ["O", 0.5494, 0.8956, 0.6853], ["O", 0.455, 0.7046, 0.9032], ["O", 0.8151, 0.6792, 0.9607]]}, "definitions": "The barrier for holes is the channel's valence edge less the insulator's, and that for electrons is the insulator's conduction edge less the channel's. By our own rule, the glass's valence edge passes over one filled level for every 20 anions, which in oxides usually puts it 0.2 to 0.7 eV under the highest, and with nitrogen can put it further. Its conduction edge passes over up to as many empty levels that are spread over fewer than ten atoms.", "run_times": ["r²SCAN and HSE06 on the channel's crystal (4 atoms): 11 s on 16 vCPUs (Intel Xeon).", "melt, quench and vibrations of the glass with PET-MAD, 6 runs (99 atoms): 1,714 to 1,851 s each on 4 vCPUs (AMD EPYC).", "r²SCAN relaxation of the glass in the DFT code, 6 runs (99 atoms): 218 to 491 s each on 16 vCPUs (Intel Xeon).", "levels of the glass in the DFT code, once with HSE06 and twice with dielectric-dependent PBE0, 6 runs (99 atoms): 232 to 501 s each on 16 vCPUs (AMD EPYC, Intel Xeon).", "melt and quench of the insulator on the channel with PET-MAD, 10 runs (276 atoms): 976 to 2,521 s each on 16 vCPUs (AMD EPYC, Intel Xeon).", "r²SCAN relaxation of the stack in the DFT code, 10 runs (366 atoms): 465 to 1,116 s each on 16 vCPUs (Intel Xeon)."]}